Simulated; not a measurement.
{"formula": "C2H30MgO18S2", "space_group": "R-3", "property": "relaxed structure and formation energy", "method": {"name": "r²SCAN+rVV10", "program": "dft", "known_error": "On molecular and organic crystals with hydrogen in our tests, none with a Hubbard U, it put 14 formation energies 0.1 eV per atom below their measured enthalpies, and made volumes 5% too small, on average. Its competing phases and elements may have used any of our builds. Put on one zero, their energies agreed within 0.13 meV per atom in nine of ten, but about one magnetic run in fifty ended in another state."}, "notes": ["The hull is built from a list of measured and predicted phases of these elements, in the same method. Most of those were relaxed by a learned potential and then loosely by DFT, which in a few left the potential's cell as it was.", "The formation energy leaves out zero-point energy, which matters with so much hydrogen.", "The cohesive energy is relative to free atoms, and not to free molecules.", "The groups are judged by their atoms' distances, and leave out bonds to metals.", "A label such as H1 counts that element's sites, in the structure's order.", "Our list of phases has no other structure of this formula, so none was compared.", "In a crystal of molecules, the gap in r²SCAN+rVV10 was typically 35 to 45% narrower than by G₀W₀ in our tests."], "structure": {"cell": {"a": 8.964, "c": 21.303}, "sites": [["Mg", "3a", 0, 0, 0], ["H", "18f", 0.0075, 0.1193, 0.394], ["H", "18f", 0.0326, 0.8113, 0.0953], ["H", "18f", 0.0451, 0.5867, 0.1662], ["H", "18f", 0.0242, 0.4848, 0.6135], ["H", "18f", 0.0775, 0.5827, 0.8716], ["C", "6c", 0, 0, 0.3784], ["O", "18f", 0.0085, 0.5402, 0.8332], ["O", "18f", 0.0067, 0.1601, 0.7243], ["O", "18f", 0.0205, 0.1985, 0.9458], ["S", "6c", 0, 0, 0.2957]], "relaxed_in": "r²SCAN+rVV10", "before_relaxation": {"source": "a measured one from the Crystallography Open Database", "space_group": "R-3", "cell": {"a": 9.272, "c": 21.13}, "sites": [["Mg", "3a", 0, 0, 0], ["H", "18f", 0.0112, 0.1037, 0.3909], ["H", "18f", 0.0158, 0.8099, 0.0896], ["H", "18f", 0.0354, 0.5604, 0.1653], ["H", "18f", 0.0413, 0.4903, 0.6128], ["H", "18f", 0.0617, 0.5765, 0.8663], ["C", "6c", 0, 0, 0.3773], ["O", "18f", 0.0052, 0.5443, 0.833], ["O", "18f", 0.0161, 0.158, 0.7258], ["O", "18f", 0.034, 0.1961, 0.9444], ["S", "6c", 0, 0, 0.2941]]}}, "values": {"formation_energy_eV_per_atom": -1.082, "energy_above_hull_meV_per_atom": 37, "cohesive_energy_eV_per_atom": 3.81, "band_gap_eV": 5.93, "gap_is_direct": false, "least_direct_gap_eV": 5.95, "density_g_per_cm3": 1.45, "volume_Å3_per_atom": 9.32, "magnetic_order": "none", "covalent_groups_of_non_metals_per_formula_unit": {"CH3O3S": 2, "H2O": 12}, "dimensions_of_bonding": 0, "is_polar": false, "nearest_neighbours_Å": {"H–O": 0.97, "H–C": 1.09, "O–S": 1.47, "Mg–O": 2.05}, "neighbours": {"Mg": "6 O at 2.05 Å [MgO₆ octahedron]", "H1": "1 C at 1.09 Å", "H2 and H4": "1 O at 0.97 to 0.98 Å, facing 1 O at 1.76 to 1.78 Å (O–H···O 172 to 175°)", "H3 and H5": "1 O at 0.98 to 0.99 Å, facing 1 O at 1.68 to 1.74 Å (O–H···O 171 to 177°)", "C": "3 H at 1.09 Å and 1 S at 1.76 Å", "O1": "2 H at 0.98 and 0.99 Å (107° apart)", "O2": "1 S at 1.47 Å", "O3": "2 H at 0.97 and 0.98 Å (107° apart) and 1 Mg at 2.05 Å", "S": "3 O at 1.47 Å and 1 C at 1.76 Å"}, "lowest_mixture_of_other_formulas": [{"formula": "H2O", "space_group": "R-3", "share_of_atoms": 0.849, "formation_energy_eV_per_atom": -1.067, "structure_is_from": "the Materials Project"}, {"formula": "MgCO3", "space_group": "R-3c", "share_of_atoms": 0.094, "formation_energy_eV_per_atom": -2.26, "structure_is_from": "the Materials Project"}, {"formula": "S", "share_of_atoms": 0.038}, {"formula": "C", "share_of_atoms": 0.019}], "energy_above_that_mixture_meV_per_atom": 37}, "measured": ["Measured at 110 K: a = 9.272 Å and c = 21.130 Å (Guner et al., Crystal Growth & Design, 2010; COD 9014901). The relaxed volume is 5.8% smaller. In the measured cell, the relaxed fractional coordinates put every atom but H within 0.15 Å of its measured place, and every H within 0.22 Å. A measured place of H is often rough, above all where it was found with X-rays, which hardly see H and put it too near the atom that it is bonded to.", "Measured: volume 9.89 Å³/atom (diffraction)."], "notes_on_the_results": {"notes": ["DFT reaches this structure both by itself and after a learned potential has taken the relaxation's first steps. No distortion of lower symmetry was looked for, except any that an order of spins or orbitals brings, so the crystal may be unstable against one.", "Its volume ends 6% smaller than in the measured structure from which it began. The calculation leaves out thermal and zero-point expansion.", "The strongest bonds, judged by their lengths, form separate MgO₆H₁₂, CH₃O₃S and H₂O groups, and the shortest contact between those is H–O at 1.68 Å. That joins two of one kind of part, and not parts of different kinds. Between atoms other than H it is O–O at 2.67 Å.", "The formation energy is relative to hcp Mg, H₂ molecules, graphite, O₂ molecules and orthorhombic S₈.", "The relaxed crystal is itself among the listed phases, one from the Materials Project, and the Materials Project or the COD lists a sample in its space group.", "No moments survive from a start with parallel spins.", "The band gap is indirect, from the zone-boundary point k = (0, 0, 1.5) to Γ. The least direct gap lies at Γ. Here k is in the reciprocal axes of the conventional cell."]}, "run_times": {"relaxation_and_ground_state": ["The learned potential PET-MAD, first guess at the structure, which DFT may not use (53 atoms): 29 s on 4 vCPUs (AMD EPYC).", "r²SCAN+rVV10 single point, 2 runs (53 atoms, 3×3×3 k-mesh, spin-polarised): 8 to 11 s each on 16 vCPUs (AMD EPYC).", "r²SCAN+rVV10 relaxation, 4 runs (53 atoms): from 11 s (16 k-points, 7 steps) to 26 s (3×3×3 k-mesh, 13 steps) on 16 vCPUs (AMD EPYC), summing to 71 s.", "r²SCAN+rVV10 single point with band energies, 2 runs (53 atoms, 3×3×3 k-mesh): 9 s (bands at 13 k-points) and 13 s (bands at 43 k-points) on 16 vCPUs (AMD EPYC).", "Together these used 32 vCPU-minutes."]}}